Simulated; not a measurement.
{"formula": "NaTlWF6", "space_group": "P-31c", "property": "relaxed structure and formation energy", "method": {"name": "r²SCAN+U (U = 3 eV on W)", "program": "dft", "known_error": "On oxides and halides with a U in our tests, it missed measured formation enthalpies by 0.03 eV per atom and volumes by 1% on average. Its competing phases and elements may have used any of our builds. Put on one zero, their energies agreed within 0.13 meV per atom in nine of ten, but about one magnetic run in fifty ended in another state."}, "notes": ["A learned potential took the relaxation's first steps, and DFT finished it. No distortion of lower symmetry was looked for, except any that an order of spins or orbitals brings, so the crystal may be unstable against one.", "The values with spin–orbit coupling rest on a further run, with no atom moved and the spins started along c. All the others leave it out.", "The hull is built from a list of measured and predicted phases of these elements, in the same method. Most of those were relaxed by a learned potential and then loosely by DFT, which in a few left the potential's cell as it was.", "The energies of the metals with a U, and of O₂, F₂ and Cl₂, each have a shift that is fitted to measured formation enthalpies.", "In our tests on fluorides of Cr and Co, the method favoured the metal's higher valence by about 0.2 eV per metal atom, which bears on the energy above the hull.", "The formation energy is relative to bcc Na, hcp Tl, W's fitted energy and F₂'s fitted energy.", "Our list of phases has no other structure of this formula, so none was compared.", "The formation energy isn't corrected for spin–orbit coupling.", "The gap in r²SCAN+U may be too narrow, but a U on Mo or W can also open a gap in a crystal that is really a metal.", "The magnetic orders were compared without spin–orbit coupling, which is strong on W, and can change which is lowest.", "r²SCAN+U can choose the wrong magnetic order, or give one to a crystal that really has none."], "caution": "Some of these results are doubtful; see the notes after them.", "structure": {"cell": {"a": 5.745, "c": 11.713}, "sites": [["Na", "2c", "1/3", "2/3", 0.25], ["Tl", "2b", 0, 0, 0], ["W", "2d", "2/3", "1/3", 0.25], ["F", "12i", 0.0432, 0.392, 0.653]], "relaxed_in": "r²SCAN+U (U = 3 eV on W)", "before_relaxation": {"source": "a calculated one from the Alexandria database", "space_group": "P-31c", "cell": {"a": 5.917, "c": 11.606}, "sites": [["Na", "2c", "1/3", "2/3", 0.25], ["Tl", "2b", 0, 0, 0], ["W", "2d", "2/3", "1/3", 0.25], ["F", "12i", 0.044, 0.3941, 0.6508]]}}, "values": {"formation_energy_eV_per_atom": -2.641, "energy_above_hull_meV_per_atom": 31, "band_gap_eV": 2.19, "gap_is_direct": false, "least_direct_gap_eV": 2.22, "density_g_per_cm3": 5.21, "volume_Å3_per_atom": 18.6, "magnetic_order": "ferromagnetic", "kind_of_order_is_decided_in_this_method": false, "net_moment_μB_per_formula_unit": 2.0, "band_gap_with_spin_orbit_eV": 2.17, "dimensions_of_bonding": 3, "is_polar": false, "nearest_neighbours_Å": {"W–F": 1.98, "Na–F": 2.31, "Tl–F": 2.79}, "neighbours": {"Na": "6 F at 2.31 Å [NaF₆ octahedron, angles 72 to 98°]", "Tl": "6 F at 2.79 Å [TlF₆ octahedron, angles 83 to 97°]", "W": "6 F at 1.98 Å [WF₆ octahedron, angles 87 to 93°]", "F": "1 W at 1.98 Å, 1 Na at 2.31 Å and 1 Tl at 2.79 Å"}, "shortest_distances_of_other_pairs_Å": {"Na–W": 3.32}, "lowest_mixture_of_other_formulas": [{"formula": "Na2WF6", "space_group": "P4_2/mnm", "share_of_atoms": 0.5, "formation_energy_eV_per_atom": -2.916, "structure_is_from": "OQMD"}, {"formula": "Tl2WF6", "space_group": "P2_1/c", "share_of_atoms": 0.5, "formation_energy_eV_per_atom": -2.427, "structure_is_from": "Alexandria"}], "energy_above_that_mixture_meV_per_atom": 31}, "notes_on_the_results": {"notes": ["The lowest orders that were compared lie within 1 meV per magnetic atom of each other, so in this method the crystal would order only below about 10 K, if at all, unless other pairs of spins couple more strongly.", "Through its 6 F, Na shares edges with 3 W, and corners with 6 Tl. Through its 6 F, Tl shares corners with 6 Na and 6 W. Through its 6 F, W shares edges with 3 Na, and corners with 6 Tl.", "The magnetic order is undecided, since the lowest states are too close to rank with confidence.", "The gap depends on the order: in r²SCAN+U and on the same k-points, another state, with opposed spins and no net moment, has a gap that is 0.13 eV wider.", "Occupations of the d shells' natural orbitals, out of 1 for each spin, with U = 3 eV on W: W, majority 0.98 × 2, 0.27 × 2, 0.18 and minority 0.26 × 2, 0.16, 0.14 × 2.", "The electrons with a U may settle in several states, and this is the lowest that a search found in this cell.", "The band gap is indirect, from a point near k = (0.66, −0.33, 0.31) to M. Both edges of the gap belong to the majority spin. The least direct gap within one spin lies at a point near k = (0.64, −0.32, 0.3). Here k is in the reciprocal axes of the conventional cell."]}, "run_times": {"relaxation_and_ground_state": ["The learned potential PET-MAD, first guess at the structure, which DFT may not use (18 atoms): 16 s on 4 vCPUs (AMD EPYC).", "r²SCAN+U single point, 5 runs (18 atoms, 32 k-points, spin-polarised): from 17 s to 29 s (both of those: light settings) on 4 vCPUs (Intel Xeon), summing to 1.9 min.", "r²SCAN+U single point, 4 runs (36 atoms, 16 k-points, spin-polarised, light settings): 7 to 18 s each on 16 vCPUs, summing to 51 s.", "r²SCAN+U search for the lowest filling of the orbitals, 2 runs (18 atoms, 12 k-points, spin-polarised, light settings): 22 s to 3.2 min each on 4 vCPUs (Intel Xeon).", "r²SCAN+U relaxation, 3 runs (18 atoms, spin-polarised): from 23 s to 44 s (both of those: 150 k-points, 2 steps) on 16 vCPUs (Intel Xeon), summing to 95 s.", "r²SCAN+U single point (18 atoms, 32 k-points, light settings): 19 s on 4 vCPUs (Intel Xeon).", "r²SCAN+U single point with band energies, 4 runs (18 atoms, spin-polarised): from 13 s (150 k-points, bands at 24 k-points) to 38 s (150 k-points, bands at 40 k-points) on 16 vCPUs (Intel Xeon), summing to 83 s.", "r²SCAN+U+SOC single point with band energies (18 atoms, 32 k-points, bands at 13 k-points): 61 s on 16 vCPUs (Intel Xeon).", "Together these used 1.7 vCPU-hours."]}}